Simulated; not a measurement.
{"formula": "KSrCrCl6", "space_group": "P-31c", "property": "relaxed structure and formation energy", "method": {"name": "r²SCAN+U+rVV10 (U = 1 eV on Cr)", "program": "dft", "known_error": "On oxides and halides with a U in our tests, it missed measured formation enthalpies by 0.03 eV per atom and volumes by 2% on average. Its competing phases and elements may have used any of our builds. Put on one zero, their energies agreed within 0.13 meV per atom in nine of ten, but about one magnetic run in fifty ended in another state."}, "notes": ["A learned potential took the relaxation's first steps, and DFT finished it. No distortion of lower symmetry was looked for, except any that an order of spins or orbitals brings, so the crystal may be unstable against one.", "The hull is built from a list of measured and predicted phases of these elements, in the same method. Most of those were relaxed by a learned potential and then loosely by DFT, which in a few left the potential's cell as it was.", "The energies of the metals with a U, and of O₂, F₂ and Cl₂, each have a shift that is fitted to measured formation enthalpies.", "The formation energy is relative to bcc K, fcc Sr (ferromagnetic in r²SCAN+rVV10, unlike the real metal; the moments lower that metal by about 8 meV per Sr atom), Cr's fitted energy and Cl₂'s fitted energy.", "Our list of phases has no other structure of this formula, so none was compared.", "In our tests on five chlorides and bromides, the gap in r²SCAN with a U was up to 1.5 eV too narrow.", "r²SCAN+U+rVV10 can choose the wrong magnetic order, or give one to a crystal that really has none."], "caution": "Some of these results are doubtful; see the notes after them.", "structure": {"cell": {"a": 6.984, "c": 12.174}, "sites": [["K", "2b", 0, 0, 0], ["Sr", "2c", "1/3", "2/3", 0.25], ["Cr", "2d", "2/3", "1/3", 0.25], ["Cl", "12i", 0.0553, 0.395, 0.6361]], "relaxed_in": "r²SCAN+U+rVV10 (U = 1 eV on Cr)", "before_relaxation": {"source": "a calculated one from the Alexandria database", "space_group": "P-31c", "cell": {"a": 7.028, "c": 13.012}, "sites": [["K", "2b", 0, 0, 0], ["Sr", "2c", "1/3", "2/3", 0.25], ["Cr", "2d", "2/3", "1/3", 0.25], ["Cl", "12i", 0.0562, 0.3956, 0.6428]]}}, "values": {"formation_energy_eV_per_atom": -2.046, "energy_above_hull_meV_per_atom": 56, "band_gap_eV": 3.06, "gap_is_direct": true, "least_direct_gap_eV": 3.06, "density_g_per_cm3": 2.53, "volume_Å3_per_atom": 28.57, "magnetic_order": "ferromagnetic", "kind_of_order_is_decided_in_this_method": false, "net_moment_μB_per_formula_unit": 3.0, "dimensions_of_bonding": 3, "is_polar": false, "nearest_neighbours_Å": {"Cr–Cl": 2.37, "Sr–Cl": 2.88, "K–Cl": 3.07}, "neighbours": {"K": "6 Cl at 3.07 Å [KCl₆ octahedron, angles 86 to 94°]", "Sr": "6 Cl at 2.88 Å [SrCl₆ octahedron, angles 71 to 99°]", "Cr": "6 Cl at 2.37 Å [CrCl₆ octahedron]", "Cl": "1 Cr at 2.37 Å, 1 Sr at 2.88 Å and 1 K at 3.07 Å"}, "lowest_mixture_of_other_formulas": [{"formula": "K3Cr2Cl9", "space_group": "P6_3/m", "share_of_atoms": 0.518, "formation_energy_eV_per_atom": -1.809, "structure_is_by_analogy": true}, {"formula": "SrCl2", "space_group": "Pnma", "share_of_atoms": 0.333, "formation_energy_eV_per_atom": -2.857, "structure_is_by_analogy": true}, {"formula": "CrCl3", "space_group": "R-3", "share_of_atoms": 0.148, "formation_energy_eV_per_atom": -1.428, "structure_is_from": "the Materials Project"}], "energy_above_that_mixture_meV_per_atom": 56}, "notes_on_the_results": {"notes": ["The lowest orders that were compared lie within 1 meV per magnetic atom of each other, so in this method the crystal would order only below about 10 K, if at all, unless other pairs of spins couple more strongly.", "Through its 6 Cl, Sr shares edges with 3 Cr. Through its 6 Cl, Cr shares edges with 3 Sr. That count leaves out K.", "The SrCl₂ in the mixture lies 9 meV per atom below a measured form, which is in space group Fm-3m (COD 1541509).", "The magnetic order is undecided, since the lowest states are too close to rank with confidence.", "Occupations of the d shells' natural orbitals, out of 1 for each spin, with U = 1 eV on Cr: Cr, majority 0.98 × 3, 0.37 × 2 and minority 0.25 × 2, 0.08 × 3.", "The band gap is direct, at a point near k = (0.54, −0.25, 0.43). Both edges of the gap belong to the majority spin. The conduction bands are as low at a point near k = (0.67, −0.33, 0.33), to within 0.01 eV. Here k is in the reciprocal axes of the conventional cell."]}, "run_times": {"relaxation_and_ground_state": ["The learned potential PET-OMat, first guess at the structure, which DFT may not use (18 atoms): 8 s on 4 vCPUs (Intel Xeon).", "r²SCAN+U+rVV10 single point, 5 runs (18 atoms): from 6 s (18 k-points, light settings) to 27 s (32 k-points, spin-polarised) on 4 vCPUs, summing to 62 s.", "r²SCAN+U+rVV10 single point, 7 runs (spin-polarised): from 10 s (36 atoms, 9 k-points, light settings) to 31 s (36 atoms, 54 k-points) on 16 vCPUs, summing to 2.3 min.", "r²SCAN+U+rVV10 relaxation (18 atoms, 32 k-points, spin-polarised, 6 steps): 21 s on 16 vCPUs (Intel Xeon).", "r²SCAN+U+rVV10 single point with band energies, 3 runs (18 atoms, 108 k-points, spin-polarised): from 23 s (bands at 21 k-points) to 36 s (bands at 27 k-points) on 16 vCPUs (Intel Xeon), summing to 85 s.", "Together these used 70 vCPU-minutes."]}}